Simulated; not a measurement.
{"formula": "MnTiS3", "space_group": "R-3", "property": "relaxed structure and formation energy", "method": {"name": "r²SCAN", "program": "dft", "known_error": "On compounds other than oxides and halides in our tests, it missed measured formation enthalpies by 0.06 eV per atom and volumes by 1.6% on average. Its competing phases and elements may have used any of our builds. Put on one zero, their energies agreed within 0.13 meV per atom in nine of ten, but about one magnetic run in fifty ended in another state."}, "notes": ["A learned potential took the relaxation's first steps, and DFT finished it. No distortion of lower symmetry was looked for, except any that an order of spins or orbitals brings, so the crystal may be unstable against one.", "The hull is built from a list of measured and predicted phases of these elements, in the same method. Most of those were relaxed by a learned potential and then loosely by DFT, which in a few left the potential's cell as it was.", "In our tests the cohesive energies of 22 transition metals missed by 0.4 eV per atom on average, and a compound carries its elements' errors in proportion.", "The formation energy is relative to antiferromagnetic δ-Mn (lower in r²SCAN than its usual form), ω-Ti (lower in r²SCAN than its usual form) and orthorhombic S₈.", "Our list of phases has no other structure of this formula, so none was compared.", "r²SCAN can choose the wrong magnetic order, or give one to a crystal that really has none."], "caution": "Some of these results are doubtful; see the notes after them.", "structure": {"cell": {"a": 6.135, "c": 17.016}, "sites": [["Mn", "6c", 0, 0, 0.153], ["Ti", "6c", 0, 0, 0.3417], ["S", "18f", -0.0126, 0.3104, 0.7482]], "relaxed_in": "r²SCAN", "before_relaxation": {"source": "a calculated one from the Alexandria database", "space_group": "R-3", "cell": {"a": 5.996, "c": 16.684}, "sites": [["Mn", "6c", 0, 0, 0.1617], ["Ti", "6c", 0, 0, 0.3354], ["S", "18f", 0.0017, 0.325, 0.7514]]}}, "values": {"formation_energy_eV_per_atom": -1.309, "energy_above_hull_meV_per_atom": 37, "cohesive_energy_eV_per_atom": 4.66, "band_gap_eV": 0.76, "gap_is_direct": false, "least_direct_gap_eV": 0.77, "density_g_per_cm3": 3.57, "volume_Å3_per_atom": 18.49, "magnetic_order": "antiferromagnetic", "kind_of_order_is_decided_in_this_method": true, "net_moment_μB_per_formula_unit": 0.0, "dimensions_of_bonding": 3, "is_polar": false, "nearest_neighbours_Å": {"Ti–S": 2.39, "Mn–S": 2.47}, "neighbours": {"Mn": "6 S (3 at 2.47 and 3 at 2.57 Å) [MnS₆ octahedron, angles 82 to 98°]", "Ti": "6 S (3 at 2.39 and 3 at 2.47 Å) [TiS₆ octahedron, angles 86 to 95°]", "S": "2 Ti at 2.39 and 2.47 Å and 2 Mn at 2.47 and 2.57 Å"}, "shortest_distances_of_other_pairs_Å": {"Mn–Ti": 3.21, "Ti–Ti": 3.55, "Mn–Mn": 3.57}, "lowest_mixture_of_other_formulas": [{"formula": "TiS2", "space_group": "P-3m1", "share_of_atoms": 0.6, "formation_energy_eV_per_atom": -1.498, "structure_is_from": "the Materials Project"}, {"formula": "MnS", "space_group": "F-43m", "share_of_atoms": 0.4, "formation_energy_eV_per_atom": -1.12, "structure_is_from": "the Materials Project"}], "energy_above_that_mixture_meV_per_atom": 37}, "notes_on_the_results": {"notes": ["Through its 6 S, Mn shares a face with 1 Ti, edges with 3 Mn, and corners with 9 Ti. Through its 6 S, Ti shares a face with 1 Mn, edges with 3 Ti, and corners with 9 Mn.", "The MnS in the mixture lies 45 meV per atom below its usual form, which is in space group Fm-3m (COD 9008675).", "The band gap is indirect, from a point near k = (0.43, 0.02, 0.69) to the zone-boundary point k = (0.5, 0, 0.5). At their nearest, the two edges' k-points lie 0.10 Å⁻¹ apart. The least direct gap lies at a point near k = (0.43, 0.05, 0.65). Here k is in the reciprocal axes of the conventional cell.", "Without a U, the gap in r²SCAN of a compound with moments on an open d shell can be several times too narrow."]}, "run_times": {"relaxation_and_ground_state": ["The learned potential PET-OMat, first guess at the structure, which DFT may not use (10 atoms): 8 s on 4 vCPUs (Intel Xeon).", "r²SCAN single point, 6 runs (10 atoms, spin-polarised): from 7 s (100 k-points, light settings) to 23 s (6×6×6 k-mesh) on 4 vCPUs (AMD EPYC), summing to 75 s.", "r²SCAN single point, 6 runs (20 atoms, spin-polarised, light settings): from 6 s (50 k-points) to 14 s (64 k-points) on 16 vCPUs (AMD EPYC), summing to 59 s.", "r²SCAN relaxation, 2 runs (10 atoms, spin-polarised): 10 s (100 k-points, 5 steps) and 22 s (245 k-points, 8 steps) on 16 vCPUs (AMD EPYC).", "r²SCAN single point (10 atoms, 100 k-points, spin-polarised, light settings): 17 s on 4 vCPUs (AMD EPYC).", "r²SCAN single point with band energies, 3 runs (10 atoms, 6×6×6 k-mesh, spin-polarised): from 16 s (bands at 66 k-points) to 26 s (bands at 146 k-points) on 16 vCPUs (AMD EPYC), summing to 60 s.", "Together these used 47 vCPU-minutes."]}}